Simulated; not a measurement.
{"formula": "Sn5SbSe4", "space_group": "I4/m", "property": "Mössbauer parameters", "of": {"nucleus": "119Sn"}, "method": {"name": "r²SCAN+rVV10", "program": "dft", "known_error": "In our tests its isomer shifts missed 27 measured ones by 0.12 mm/s on average, and its splittings were typically a quarter off, and too large for tin(II)."}, "notes": ["The parameters are for atoms at rest. Velocities are for the γ ray of 23.87 keV. The splitting has the sign of eQVzz, for the excited level's tabulated quadrupole moment Q of −132 mb (Stone, IAEA, INDC(NDS)-0833, 2021). A site's number counts its element's sites in the structure's order.", "The isomer shift is against CaSnO₃ or SnO₂, from the density at the nucleus by a straight line that is fitted to the measured shifts of 27 sites. How well it ranks similar crystals hasn't been tested.", "Spin–orbit coupling is left out, which can move the gradients at and beside Sn and Sb. In our tests it moved some heavy elements' by next to nothing, and Bi's in Bi₂Se₃ by over half."], "structure": {"cell": {"a": 9.545, "c": 5.957}, "sites": [["Sn", "2a", 0, 0, 0], ["Sn", "8h", 0.1996, 0.3945, 0], ["Sb", "2b", 0, 0, 0.5], ["Se", "8h", 0.1059, 0.7059, 0]], "relaxed_in": "r²SCAN+rVV10", "starting_structure": "a calculated one from the Alexandria database"}, "values": {"sites": {"Sn1": {"isomer_shift_mm_per_s": 3.05, "quadrupole_splitting_mm_per_s": 1.6, "Vzz_1e21_V_per_m2": -19.2, "asymmetry": 0, "Vzz_axis": "along c (towards a neighbouring Sb)"}, "Sn2": {"isomer_shift_mm_per_s": 3.46, "quadrupole_splitting_mm_per_s": 0.71, "Vzz_1e21_V_per_m2": -8.41, "asymmetry": 0.28, "Vzz_axis": "at right angles to c (along its bonds to Sb and Se)"}}, "mean_isomer_shift_mm_per_s": 3.38}, "ground_state": {"method": "r²SCAN+rVV10", "program": "dft", "energy_above_hull_meV_per_atom": 57, "magnetic_order": "none"}, "notes_on_the_results": {"notes": ["By Löwdin's projections, Sn1's valence shell holds 1.72 s and 1.98 p electrons, of which the p orbital along the axis of Vzz holds 0.79 electrons, and the two across it 0.60 each on average; Sn2's valence shell holds 1.83 s and 1.85 p electrons, of which the p orbital along the axis of Vzz holds 0.68 electrons, and the two across it 0.59 each on average. These counts move charge from anions to cations, so they compare only between sites with like neighbours, and to about 0.03 electron. In our tests an imbalance of under 0.2 electron followed the gradient poorly. In a few test crystals an s electron was worth about +3.6 mm/s of shift, and a p electron −0.4."]}, "run_times": {"this_property": ["r²SCAN+rVV10 single point with electric field gradients, 2 runs (10 atoms): 10 s (768 k-points) and 15 s (1,440 k-points) on 16 vCPUs (AMD EPYC).", "r²SCAN+rVV10 single point (10 atoms, 320 k-points): 24 s on 16 vCPUs (Intel Xeon).", "Together these used 13 vCPU-minutes."]}}